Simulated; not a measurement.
{"formula": "K3YI6", "space_group": "R-3", "property": "orbital make-up of the electronic states", "method": {"name": "r²SCAN+rVV10, with Löwdin's projections of the states", "program": "our DFT code", "known_error": "In our tests on 61 crystals, our DFT code and VASP agreed within 0.05 eV on a centre and 1 point on a share nine times in ten, but another choice of orbitals often changes a share by 10 to 60% of itself, and typically moves a centre by 0.1 eV, or by 0.3 for an early metal's d and 0.7 for a metal's p."}, "notes": ["Our DFT code projects the states on free atoms' orbitals, made orthogonal by Löwdin's method, and our own script averages over energy, so counts and shares are approximate.", "A shell's centre is the mean energy of the middle 80% of its filled states, over all its element's atoms, and its marks are the means around their 10% and 90% points. Its count includes its share of the bonds, so a formally empty shell has one too.", "Energies are from the valence-band top, and states are counted down to −17 eV. A shell may have gaps between its marks, so its centre is a mean and needn't be a level. Weight in a distant band can pull a mark far out, and the centre too.", "The shares of the highest filled and the lowest empty state are means over any states that are degenerate with them. Those within 0.3 eV can differ, since a flatter band nearby can outweigh that state.", "The rest of the states lies in shells that aren't named, such as most elements' outer s, or in no orbital, as between the atoms. Most metals' empty p shells aren't projected on, so their neighbours' counts and shares take in part of that weight.", "The d shell of Y is wide enough to take in part of the neighbours' states, so its weight in the filled states can be too high.", "These states are calculated without spin–orbit coupling, which would split I 5p.", "The remaining notes are on the crystal's structure and ground state.", "The gap of a halide in r²SCAN+rVV10 is typically 25 to 35% too narrow, by our tests.", "With spin–orbit coupling a gap in r²SCAN+rVV10 is usually too narrow, so it needn't be nearer the real one than the gap without."], "structure": {"cell": {"a": 8.758, "c": 20.819}, "sites": [["K", "3a", 0, 0, 0], ["K", "6c", 0, 0, 0.2873], ["Y", "3b", 0, 0, 0.5], ["I", "18f", 0.0358, 0.2983, 0.5837]], "relaxed_in": "r²SCAN+rVV10", "starting_structure": "a calculated one from the Alexandria database"}, "values": {"filled_shells": {"K 3p": {"electrons_per_atom": 6.0, "centre_eV": -12.61, "lower_mark_eV": -12.7, "upper_mark_eV": -12.5}, "Y 4d": {"electrons_per_atom": 1.8, "centre_eV": null, "lower_mark_eV": null, "upper_mark_eV": -1.1}, "I 5p": {"electrons_per_atom": 5.5, "centre_eV": -0.95, "lower_mark_eV": -1.8, "upper_mark_eV": -0.2}}, "shares_within_0.3_eV_of_the_valence_band_top_percent": {"I 5p": 99, "the rest": 1}, "shares_within_0.3_eV_of_the_conduction_band_bottom_percent": {"Y 4d": 81, "I 5p": 10, "the rest": 9}, "shares_of_the_highest_filled_state_percent": {"I 5p": 99, "the rest": 1}, "shares_of_the_lowest_empty_state_percent": {"Y 4d": 77, "I 5p": 11, "the rest": 13}}, "ground_state": {"method": "r²SCAN+rVV10", "program": "our DFT code", "energy_above_hull_meV_per_atom": 32, "magnetic_order": "none"}, "notes_on_the_results": {"notes": ["Part of Y 4d lies far down, among the s bands, which pull its lower mark down to −9.5 eV, and can pull its centre too, which comes out at −2.10 eV, so neither is given as a value.", "The highest energy at which K 3p holds most of the states is −12.50 eV, and the next band begins 1.05 eV above that.", "The remaining notes are on the crystal's structure and ground state.", "Another structure of this formula, one from Alexandria in space group P2_1/c, lies 27 meV per atom below the crystal."]}, "run_times": {"this_property": ["Our DFT code, r²SCAN+rVV10 single point with density of states (10 atoms, 4×4×4 k-mesh, 8×8×8 k-mesh for the density of states): 50 s on 16 vCPUs (Intel Xeon)."]}}